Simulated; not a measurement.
{"film": "CuAl2", "face": "θ-CuAl₂(101)", "precursor": "Cu(acac)2", "co_reactants": ["Al(CH3)3", "H2"], "abbreviations": {"Hacac": "acetylacetone (enol), C5H8O2", "acac": "acetylacetonate, C5H7O2"}, "about": "A calculated cycle of thermal atomic layer deposition (ALD), in growth on one face of the film itself, so it says nothing of nucleation on another material. Its values are calculated, and use a measurement only where they say so. The precursor and the process may never have been tried, and volatility wasn't calculated. * marks an adsorbed species, (g) a gas and (s) a solid. Formulas show which atoms are joined, and no multiple bonds.", "caveat": "In rev-vdW-DF2's tests of this slab with Cl, CO and an adatom, a finer k-mesh than the energies' moved an energy of adsorption by up to 0.03 eV (2.5%), a wider cell (where the site was the same) by 0.01 eV (1.1%), and more held layers by 0.11 eV (10.4%), where the percentages are of those energies' mean size. By rev-vdW-DF2's static energies this ending would take up more Al even at the film's Al-poor limit, so a lone fragment here binds to a face that would probably be partly covered. The film is taken to be this form of the crystal, though it may grow in another, or be amorphous.", "series": ["Thermal ALD on θ-CuAl₂(101) with Al(CH3)3 and then H2, in which the metal's precursor changes", "Thermal ALD on θ-CuAl₂(101) from Cu(acac)2, in which the co-reactant changes", "Thermal ALD from Cu(acac)2 and Al(CH3)3 and then H2, in which the film or its face changes"], "conditions": "Cu(acac)2 at 10 Pa for 2 s, then Al(CH3)3 at 100 Pa for 10 s, then H2 at 100 Pa for 10 s, each followed by 5 s in vacuum. Single Al(CH3)3 units are in equilibrium with larger molecules, which are taken to land as such units with no barrier.", "method": {"slab": "The slab was cut from the crystal at rev-vdW-DF2's lattice (a = 6.044, c = 4.870 Å), and is 6.3 Å thick, with its lowest 42% of atoms held and Al and Cu outermost. In rev-vdW-DF2 its surface energy is 20% above that of the lowest face that was tried, (001), at chemical potentials midway between those of the film's equilibria with its two neighbouring solids.", "dft": "Plane-wave PAW DFT in our DFT code. Each adsorbed fragment and each step was calculated alone on a slab about 11 to 14 Å wide. Learned potentials proposed poses and paths, and rev-vdW-DF2 gave the structures and the adsorbates' harmonic vibrations. r²SCAN+rVV10, optB88-vdW and RPBE are single points on those. optB88-vdW is close kin to rev-vdW-DF2, so their agreement shows little. RPBE has no dispersion, and can leave a molecule unbound on those structures, which acts as a false barrier to its landing, so its kinetics means little for bulky precursors.", "network": "The steps were listed by rule: the loss of each ligand, the scissions of small fragments, chosen transfers of H and of ligands, and the ways to volatile products. A step outside that list may be faster. A metal complex or silane that any of our cycles doses is taken only in the pose in which it lands, even where a step makes it on the face. Some have a form that is lower by 0.2 to about 2 eV, so such a step can be far too slow. A larger ligand breaks down only by the one or two routes that a rough search with the learned potential PET-MAD found easiest, and takes H in one order. That choice matters: for one Ru precursor, adding other cycles' carbon fragments cut the growth 7 to 600 times, and the precursor's own deposition thousands of times. The co-reactant by itself runs on all this cycle's steps, which depend on the precursor's ligands, so its own deposit, and whether growth counts as self-limited, can differ greatly between cycles on one face.", "rates": "Harmonic transition-state theory, on the adsorbates' own modes less a saddle's lowest, with those under 50 cm⁻¹ raised to that, and ideal gases with their full entropy. There's no tunnelling, and equivalent paths count once. Diffusion and a molecule's landing in its adsorbed state are assumed to have no barrier. An atom joins or leaves a solid, with no barrier, as a bare adatom. On a flat face a lone one usually lies well above the solid, so the last ligand may leave more easily at a real step or island. A metal atom can also do so with one of the face's O, as at a kink, and in a further run with one halogen. Either can give etching, which may or may not be real. Where DFT's layers of a compound film's own elements, or of Al or Zn, gather into islands, atoms also pass straight between those and the solids, which can speed etching as well as growth, though a step's values are a lone adatom's. Other atoms first have to leave theirs.", "simulation": "Our own mean-field rate equations, with 15 sites a nm² and nothing fitted to measurements, ran from the clean face for up to 100 cycles. Residues can go on building up for thousands, so even a growth that isn't marked as still changing may later fall, or stop. By-products never return, one with a metal, Si or B but no C or H leaves no faster than its vapour pressure in that functional allows (where it isn't also a reactant, and the calculated solids and 100 Pa of O2 can make it up; RPBE's is often many powers of ten above the others', and can give false etching), and the face keeps its structure. In a cycle, residues stay on top and block the face, and a solid that their chemical potentials favour is only noted. The precursor was also run by itself, on the steps that all its cycles on this face share, and once more with its metal's carbides, nitrides, oxides and phosphides free to grow and one atomic layer of the film within reach. Any carbon of its own can also become graphite, with no barrier, in a third such run, and in no other. In those three its own O, and its N except on a nitride, are crowded as its other fragments are. No other solid has a surface of its own, so the model can miss the growth of an oxide that ends a real window. The cycles ended sooner only where they repeated exactly, or were very slow to integrate. Any others are marked as still changing if their deposit varied by over 5% plus 0.005 atoms a nm² in the last 30, unless they swing. A swing's mean can depend on the time steps. The metal and each calculated compound of the film's two elements can grow, with no barrier to nucleation or to mixing, though a bare metal atom reaches a compound only through its pure solid, and one atomic layer of the earlier film can react in each cycle, or in the whole of a reactant's run by itself. Many windows rest on that depth. Bare foreign adatoms that are under 1e-20 a site name no solid, unless the face also holds islands of them, or bare carbon chains.", "crowding": "A fragment's binding weakens as in DFT's layers of it, or of one with the same two or more atoms other than H, and steeply beyond the densest, which a small cell can make too sharp for a large ligand. Any other, and NH3, is raised by the layer's spreading pressure times its van der Waals footprint, and if it's volatile by at most its binding. Any attraction in DFT's layers is left out, unless single atoms gather into islands. A gas with a calculated vapour pressure counts as volatile above 1e-4 Pa, a sharp switch that can itself start or stop the growth. Only this cycle's own layers lend their curves, so another cycle on this face may crowd the same fragment differently. A molecule that may lie on top of the layer takes almost no room, so one that evaporates slowly can pile up past a layer. A metal complex's saddle is raised as its reactants are, and any other by the mean of its two sides. There are no hydrogen bonds between unlike species, so NH3 and H2O are hindered too much. In 5678 of our rev-vdW-DF2 calculations of a fragment or a saddle in a layer of another, made after this rule was chosen, the mean rise was 0.52 eV, and 0.80 eV by this rule, whose mean error was 0.50 eV (77% of the rises' mean size). 40% of those layers were of O, CO, Cl or F, and 75% on pure metals. A full layer can jam, since a step's products need their whole size in it, which can give a false lack of growth. Growth can be very sensitive to those sizes: making one residue 7% smaller cut one cycle's a hundredfold, and giving fragments that differ only in H their own sizes, in place of one, moved some onsets by over 200 K, in several functionals alike. The model also assumes that H crowds only H, that bare metal atoms crowd only each other, that a co-reactant's own O, N, halogen, Si, B, Al or Zn species crowd only each other (but for O beside a halide or oxide precursor), and that all the rest crowd each other. In DFT's layers those groups do crowd each other. The assumption stands in for a real layer's defects and for reactions on top of it, so the groups' amounts can add up to more than a real face holds. One further run has a single group. Where a layer was calculated in two cells, and its lone fragment binds more strongly in the wider one than in the narrower, that gain is left out, as is any smaller repulsion."}, "checks_against_measurements": ["This model missed our pass mark against published processes (70% of each outcome right, and temperatures within 50 K, better than guessing their median and 75% in order). So did an earlier version, whose cases guided its changes. It ran at its own doses, on flat faces, and is fitted to no case, but wasn't built blind to any. Growth counted, self-limited or not, at any temperature that the paper tried, unless one foreign solid stayed favoured. The figures are rev-vdW-DF2's. Its new cases are too few for a pass. Of 6 processes that grew the metal, it grew it in 3, but all of those are just old cases with one more dose. In 6 that grew an oxide or a nitride, it grew no metal, but nothing else either. For 7 precursors, its temperatures of decomposition were a mean 219 K from the published ones (42% of the absolute temperature; +162 K with its sign), or 120 K (23%; +40 K) if their carbon can become graphite, against 85 K for guessing their median. Many of the published ones are only upper bounds, and one is disputed. On the old cases, which are no test of the changes, it grew the metal in 19 of the 24 that did (RPBE in 4, and rev-vdW-DF2 in 2 if every adsorbate crowds every other), and wrongly in 3 of the 11 that didn't. It was off by 78 K (16%; +58 K) in 18 lowest reported temperatures of growth, against 47 K for guessing, and by 267 K (50%; +255 K) in 8 of decomposition, or 126 K (24%; +37 K) with graphite, against 86 K. Temperatures outside 50 to 650 °C count as those ends, and without graphite 9 of the 15 precursors didn't decompose below 650 °C. Most of the processes that grew the metal burn the ligands of Ru, Rh or Ir, and none confirms the model's growth from a chloride, or of a silicide or an aluminide.", "The model also missed our pass mark on published processes for Co, Cu, Ni, Pt, W and four nitrides, with no silicide or aluminide among them. They were listed beforehand, but the model was then changed after runs on closely related cycles, and a few weren't calculated. In rev-vdW-DF2 it grew the metal in 13 of 15 that did (7 if every adsorbate crowds every other, and 4 in RPBE), though two of those were only a Cu precursor's own decomposition. The count stayed at 13 until more of nitrogen's steps were added, which made it 14, but that came after these results had been seen, so the gain is no test. It grew the metal in just 2 of 12 more that had been set aside as poorer tests. It grew a conducting nitride in 2 of 10 that did, and only from 450 °C. Of 28 that gave an oxide, another nitride or nothing, it wrongly grew the conductor in 11 (4 with that crowding), and nothing in 14. With O₂ or O₃ as the only co-reactant, all 12 processes of Co, Cu, Ni and W really gave oxides, but it gave the metal in 7. It was off by a mean 122 K (23% of the absolute temperature; +89 K with its sign) in 11 lowest reported temperatures of growth, most of all on the nitrides, against 79 K for guessing their median. In 11 temperatures of decomposition, many only bounds and none on Cu or Ni, it was off by 264 K (51%; +264 K), or 135 K (26%; +84 K) with graphite, against 66 K. Those figures count as 650 °C the 2 that didn't grow below that, and the 7 that didn't decompose (1 with graphite).", "Against the tabulated enthalpies of 26 whole reactions of 12 precursors (halides, carbonyls and RuO₄), for each molecule of precursor, the mean absolute error was 1.57 eV (47% of the mean size) in rev-vdW-DF2, 1.59 (47%) in r²SCAN+rVV10, 1.94 (57%) in optB88-vdW and 1.76 (52%) in RPBE. Every one was too far uphill in every method, so the methods' spread doesn't show this error. VASP repeated three of them in all but RPBE, and was a further 0.05 to 0.36 eV uphill (2% to 13% of the error). In rev-vdW-DF2, 93 differences between them of over 0.3 eV (5.1 on average) were 15% off, and 95% had the right sign. So rev-vdW-DF2 missed our pass mark (0.5 eV and 15%). For 3 that burn two precursors' ligands, the mean absolute error was 5.53 eV (8.9% of the mean size) in rev-vdW-DF2, 4.46 (7.1%) in r²SCAN+rVV10, 5.67 (9.1%) in optB88-vdW and 4.88 (7.8%) in RPBE. So rev-vdW-DF2 missed our pass mark (the same).", "Against 15 barriers of small molecules on Ru, Rh, Ir and NiAl, derived from measurements (three are those of functionals that match molecular beams, one of them RPBE), the mean absolute error was 0.41 eV (46% of the mean size) in rev-vdW-DF2, 0.50 (55%) in r²SCAN+rVV10, 0.35 (39%) in optB88-vdW and 0.16 (18%) in RPBE. On average rev-vdW-DF2 put the 7 from the gas 0.56 eV (77%) too low, the 5 splittings on the surface 0.29 eV (31%) too low and the 3 recombinations 0.28 eV (22%) too high. In rev-vdW-DF2, 29 differences between them of over 0.2 eV (0.87 on average) were 58% off, and 86% had the right sign. So rev-vdW-DF2 missed our pass mark (0.2 eV and 25%, with differences under 50% off and 85% right in sign). RPBE met it. Trends between faces are barely tested. No measured case had a halogen, a precursor or a large ligand, or was on Mo or a silicide.", "Against 9 binding energies of H, O and small molecules on Ru, Rh and Ir, derived from measurements, the mean absolute error was 0.33 eV (29% of the mean size) in rev-vdW-DF2, 0.49 (43%) in r²SCAN+rVV10, 0.33 (29%) in optB88-vdW and 0.29 (25%) in RPBE. In rev-vdW-DF2, all of them were too strong. RPBE's error is mostly that of NH₃ and two alkanes, which it binds too weakly or not at all. In rev-vdW-DF2, 7 differences between them of over 0.2 eV (0.61 on average) were 25% off, and 100% had the right sign. So rev-vdW-DF2 missed our pass mark (0.2 eV and 25%, with differences under 50% off and 85% right in sign). Trends between faces are barely tested. No measured case had a halogen, a precursor or a large ligand, or was on Mo or a compound."], "this_network": {"fragments": 67, "steps": {"with a saddle": 95, "with no saddle on their lowest proposed path": 3, "with an estimated top": 1}, "layers": 14}, "how_steps_are_given": "Each functional's list is the reaction energy and the barrier (electronic, in eV), and log10 of the rate constant per second at 200, 300 and 400 °C. All are for the bare face, and count from reactants that lie apart, so crowding changes them. A rate is the constant times each reactant's coverage, and a landing's is for one site at its dose's pressure. The bonds and the prefactor are rev-vdW-DF2's, and the prefactor goes with the electronic barrier at 300 °C. The lists of fastest steps rank only scissions, chosen transfers and desorption, and not additions or most other reverse steps, which may be faster.", "cycle": {"simulation": "rev-vdW-DF2's at 375 °C", "outcome": "growth, off the film's composition, with solid Al2O3 favoured; the deposit rises steeply with a longer dose of Al(CH3)3, to several layers", "its last cycle's balance for each Cu atom, to two figures, without traces but with side reactions, which an endless supply of gas can make huge": "Cu(acac)2(g) + 8.5 Al(CH3)3(g) + 0.095 H2(g) → 0.033 Cu2Al3(s) + 0.91 CuAl2(s) + 0.024 CuAl(s) + 4.4 Al(s) + 2 Al(acac)(CH3)2(g) + 0.18 AlH(CH3)2(g) + 21 CH3(g)", "route": "One closed route along that cycle's net flows, for one unit of CuAl2. Others run beside it, so its net reaction needn't be the balance. On balance this route takes up no H2.", "net": {"reaction": "Cu(acac)2(g) + 4 Al(CH3)3(g) → CuAl2(s) + 2 Al(acac)(CH3)2(g) + 8 CH3(g)", "electronic energy, and free energy at 200, 300 and 400 °C with each gas at 1 bar, in eV": {"rev-vdW-DF2": [8.63, 5.06, 4.45, 3.84], "r²SCAN+rVV10": [7.24, 3.68, 3.06, 2.45], "optB88-vdW": [8.6, 5.03, 4.42, 3.81], "RPBE": [8.26, 4.69, 4.08, 3.47]}, "agreement": "The functionals agree on the sign at 300 °C, where they differ by up to 1.39 eV, or 35% of its mean size.", "by_other_methods": {"about": "Enthalpy at 298 K, partly from measurement. The gases and the solid's free atoms are in each method, in Gaussians, with rev-vdW-DF2's vibrations. The atoms condense by their elements' measured enthalpies of sublimation (CRC Handbook, 2000), and a compound forms from its elements in rev-vdW-DF2. It has no spin–orbit coupling, whose lowering of a heavy atom would put deposition further downhill. No rate or simulation uses it. Against the tabulated enthalpies of 12 reductions of gaseous halides and oxides by H₂, the mean absolute error was 0.46 eV (20% of the mean size) in ωB97M-V, 0.55 (23%) in ωB97M(2) and 0.35 (15%) in CCSD(T). So ωB97M-V missed our pass mark (0.5 eV and 15%). On the 26 reactions by which the slabs' methods were checked, the mean absolute error was 0.72 eV (21% of the mean size) in ωB97M-V, 0.85 (25%) in ωB97M(2) and 0.32 (9.4%) in CCSD(T). On the 3 that burn ligands, the mean absolute error was 1.68 eV (2.7% of the mean size) in ωB97M-V, 1.68 (2.7%) in ωB97M(2) and 0.32 (2.1%) in CCSD(T) (on the 1 that gave a value). No scored case had Rh or Ir.", "enthalpy_at_25_°C_eV": {"ωB97M-V": 8.47, "ωB97M(2)": 8.38}}}, "doses": [{"dose": "Cu(acac)2", "sum": "Cu(acac)2(g) + 4 Al* → CuAl2(s) + 2 Al(acac)*", "steps": [{"step": "Cu(acac)2(g) → Cu(acac)2*", "rev-vdW-DF2": [-4.47, 0.0, 3.7, 3.7, 3.6], "r²SCAN+rVV10": [-4.61, 0.0, 3.7, 3.7, 3.6], "optB88-vdW": [-4.74, 0.0, 3.7, 3.7, 3.6], "RPBE": [-2.16, 0.0, 3.7, 3.7, 3.6]}, {"step": "Cu(acac)2* → Cu(acac)* + acac*, with no saddle by assumption", "note": "Many starts of Cu(acac)2* fell apart as they relaxed on the learned potential PET-MAD, so the simulation lets it split and rejoin with no saddle, beside any path that has one. DFT didn't test that.", "reaction_energy_eV": {"rev-vdW-DF2": -0.45, "r²SCAN+rVV10": -0.52, "optB88-vdW": -0.38, "RPBE": -0.81}}, {"step": "Cu(acac)* → Cu* + acac*", "note": "Its lowest proposed path had no saddle. Any further barrier is the height of a pose on that path over the lowest one.", "rev-vdW-DF2": [-0.21, 0.0, 13.0, 13.1, 12.9], "r²SCAN+rVV10": [-0.2, 0.0, 13.0, 13.1, 13.0], "optB88-vdW": [-0.21, 0.0, 13.0, 13.1, 13.1], "RPBE": [-0.24, 0.0, 12.7, 12.6, 12.6], "log10_prefactor": 13.1}, {"step": "Al* + acac* → Al(acac)*", "times": "2", "note": "Its top is the highest of several saddles.", "rev-vdW-DF2": [-0.12, 0.63, 6.3, 7.5, 8.3], "r²SCAN+rVV10": [-0.12, 0.85, 3.9, 5.5, 6.6], "optB88-vdW": [-0.15, 0.57, 7.0, 8.0, 8.7], "RPBE": [0.15, 0.74, 5.2, 6.5, 7.5], "bonds_at_the_saddle": "Al–O 2.24 Å", "log10_prefactor": 13.0}, {"step": "Cu* → Cu(s)", "reaction_energy_eV": {"rev-vdW-DF2": 0.0, "r²SCAN+rVV10": 0.02, "optB88-vdW": -0.02, "RPBE": 0.13}}, {"step": "1/2 Cu(s) + Al* → 1/2 CuAl2(s)", "times": "2", "reaction_energy_eV": {"rev-vdW-DF2": -0.27, "r²SCAN+rVV10": -0.19, "optB88-vdW": -0.28, "RPBE": -0.27}}]}, {"dose": "Al(CH3)3", "sum": "2 Al(acac)* + 4 Al(CH3)3(g) → 2 Al(acac)(CH3)2(g) + 4 Al* + 8 CH3(g)", "steps": [{"step": "Al(CH3)3(g) → Al(CH3)3*", "times": "4", "rev-vdW-DF2": [-0.87, 0.0, 5.0, 4.9, 4.9], "r²SCAN+rVV10": [-1.08, 0.0, 5.0, 4.9, 4.9], "optB88-vdW": [-0.9, 0.0, 5.0, 4.9, 4.9], "RPBE": [-0.03, 0.0, 0.4, 0.5, 0.7]}, {"step": "Al(CH3)3* → Al(CH3)2* + CH3*, with no saddle by assumption", "times": "4", "note": "Many starts of Al(CH3)3* fell apart as they relaxed on the learned potential PET-MAD, so the simulation lets it split and rejoin with no saddle, beside any path that has one. DFT didn't test that.", "reaction_energy_eV": {"rev-vdW-DF2": -0.31, "r²SCAN+rVV10": -0.38, "optB88-vdW": -0.32, "RPBE": -0.43}}, {"step": "Al(CH3)2* → Al(CH3)* + CH3*", "times": "4", "rev-vdW-DF2": [-0.08, 0.5, 6.3, 7.2, 7.9], "r²SCAN+rVV10": [-0.24, 0.32, 8.2, 8.8, 9.2], "optB88-vdW": [0.03, 0.57, 5.5, 6.6, 7.3], "RPBE": [-0.09, 0.63, 5.0, 6.1, 6.9], "bonds_at_the_saddle": "Al–C 2.56 Å", "log10_prefactor": 11.6}, {"step": "Al(CH3)* → Al* + CH3*", "times": "4", "rev-vdW-DF2": [0.08, 0.76, 3.6, 5.0, 6.0], "r²SCAN+rVV10": [-0.01, 0.9, 2.2, 3.8, 5.0], "optB88-vdW": [0.08, 0.76, 3.7, 5.0, 6.0], "RPBE": [0.22, 0.94, 1.7, 3.4, 4.6], "bonds_at_the_saddle": "Al–C 2.40 Å", "log10_prefactor": 11.7}, {"step": "Al(acac)* + CH3* → Al(acac)(CH3)*", "times": "2", "rev-vdW-DF2": [-0.75, 0.21, 9.8, 10.2, 10.5], "r²SCAN+rVV10": [-0.62, 0.24, 9.4, 9.9, 10.2], "optB88-vdW": [-0.87, 0.14, 10.5, 10.8, 11.0], "RPBE": [-0.57, 0.3, 8.9, 9.4, 9.8], "bonds_at_the_saddle": "Al–C 2.61 Å", "log10_prefactor": 12.0}, {"step": "Al(acac)(CH3)* + CH3* → Al(acac)(CH3)2*", "times": "2", "rev-vdW-DF2": [0.46, 1.16, -0.3, 1.9, 3.4], "r²SCAN+rVV10": [0.62, 1.21, -0.8, 1.4, 3.0], "optB88-vdW": [0.45, 1.18, -0.6, 1.6, 3.2], "RPBE": [0.5, 1.19, -0.6, 1.6, 3.1], "bonds_at_the_saddle": "Al–C 2.31 Å", "log10_prefactor": 12.0}, {"step": "Al(acac)(CH3)2* → Al(acac)(CH3)2(g)", "times": "2", "rev-vdW-DF2": [1.16, 1.16, 8.0, 10.1, 11.6], "r²SCAN+rVV10": [1.32, 1.32, 6.3, 8.7, 10.4], "optB88-vdW": [1.31, 1.31, 6.5, 8.8, 10.5], "RPBE": [-0.66, 0.0, 13.0, 13.1, 13.1], "log10_prefactor": 20.3}, {"step": "CH3* → CH3(g)", "times": "8", "rev-vdW-DF2": [2.19, 2.19, -6.5, -2.7, 0.0], "r²SCAN+rVV10": [2.18, 2.18, -6.4, -2.6, 0.1], "optB88-vdW": [2.18, 2.18, -6.4, -2.6, 0.0], "RPBE": [1.79, 1.79, -2.3, 0.8, 2.9], "log10_prefactor": 16.6}]}]}, "competing_reactions": {"fastest_steps_of_each_reactant_and_ligand": {"Cu(acac)2*": [{"step": "Cu(acac)2* → Cu(acac)* + acac*", "note": "Its lowest proposed path had no saddle. Any further barrier is the height of a pose on that path over the lowest one. In DFT further bonds parted beyond its top.", "rev-vdW-DF2": [-0.45, 0.0, 13.0, 13.1, 13.1], "r²SCAN+rVV10": [-0.52, 0.0, 13.0, 13.1, 13.1], "optB88-vdW": [-0.38, 0.0, 13.0, 13.1, 13.1], "RPBE": [-0.81, 0.0, 13.0, 13.1, 13.1], "log10_prefactor": 13.1}, {"step": "Cu(acac)2* → Cu(CH3C(O)CHC(CH2)O)(acac)* + H*", "rev-vdW-DF2": [0.23, 0.77, 5.1, 6.2, 7.0], "r²SCAN+rVV10": [0.02, 0.74, 5.3, 6.4, 7.2], "optB88-vdW": [0.28, 0.79, 4.8, 6.0, 6.9], "RPBE": [0.52, 1.01, 2.4, 4.1, 5.2], "bonds_at_the_saddle": "C–H 1.75 Å", "log10_prefactor": 13.0}, {"step": "Cu(acac)2* + H* → Cu(acac)* + Hacac*", "note": "Its top isn't a converged saddle, but is held where a learned potential's was.", "rev-vdW-DF2": [0.51, -0.8, 1.6, 3.3], "r²SCAN+rVV10": [0.61, 1.5, -2.5, 0.2, 2.1], "optB88-vdW": [0.57, 1.44, -1.8, 0.8, 2.6], "RPBE": [0.54, 1.49, -2.4, 0.3, 2.2], "log10_prefactor": 13.4}, {"step": "Cu(acac)2* → Cu(acac)2(g)", "rev-vdW-DF2": [4.47, 4.47, -28.4, -20.1, -14.4], "r²SCAN+rVV10": [4.61, 4.61, -29.8, -21.4, -15.4], "optB88-vdW": [4.74, 4.74, -31.2, -22.5, -16.4], "RPBE": [2.16, 2.16, -3.7, 0.2, 2.9], "log10_prefactor": 19.2}], "Al(CH3)3*": [{"step": "Al(CH3)3* → Al(CH3)2* + CH3*", "rev-vdW-DF2": [-0.31, 0.02, 12.6, 12.6, 12.7], "r²SCAN+rVV10": [-0.38, 0.01, 12.7, 12.7, 12.7], "optB88-vdW": [-0.32, 0.01, 12.7, 12.7, 12.7], "RPBE": [-0.43, 0.01, 12.7, 12.7, 12.7], "bonds_at_the_saddle": "Al–C 2.79 Å", "log10_prefactor": 12.8}, {"step": "Al(CH3)3* → Al(CH3)3(g)", "rev-vdW-DF2": [0.87, 0.87, 8.7, 10.1, 11.1], "r²SCAN+rVV10": [1.08, 1.08, 6.4, 8.3, 9.5], "optB88-vdW": [0.9, 0.9, 8.4, 9.9, 10.9], "RPBE": [0.03, 0.03, 13.0, 13.1, 13.1], "log10_prefactor": 17.8}], "H2*": [{"step": "H2* → H2(g)", "rev-vdW-DF2": [0.04, 0.04, 11.5, 11.4, 11.4], "r²SCAN+rVV10": [0.04, 0.04, 11.6, 11.5, 11.4], "optB88-vdW": [0.06, 0.06, 11.4, 11.3, 11.3], "RPBE": [-0.01, 0.0, 12.1, 11.9, 11.7], "log10_prefactor": 11.8}, {"step": "H2* → 2 H*", "rev-vdW-DF2": [-0.45, 0.68, 3.5, 4.6, 5.3], "r²SCAN+rVV10": [-0.78, 0.42, 6.2, 6.8, 7.3], "optB88-vdW": [-0.41, 0.79, 2.3, 3.6, 4.5], "RPBE": [-0.34, 0.83, 2.0, 3.3, 4.3], "bonds_at_the_saddle": "H–H 1.23 Å", "log10_prefactor": 10.6}], "acac*": [{"step": "acac* → CH3CCHC(CH3)O* + O*", "rev-vdW-DF2": [-0.79, 0.41, 7.7, 8.3, 8.8], "r²SCAN+rVV10": [-0.97, 0.46, 7.2, 7.9, 8.4], "optB88-vdW": [-0.95, 0.36, 8.2, 8.8, 9.1], "RPBE": [0.22, 1.1, 0.3, 2.3, 3.6], "bonds_at_the_saddle": "C–O 1.94 Å", "log10_prefactor": 12.0}, {"step": "acac* → CH3C(O)CHC(CH2)O* + H*", "rev-vdW-DF2": [0.11, 1.04, 2.7, 4.3, 5.5], "r²SCAN+rVV10": [0.02, 1.05, 2.6, 4.2, 5.4], "optB88-vdW": [0.16, 1.06, 2.5, 4.1, 5.3], "RPBE": [0.54, 1.29, 0.1, 2.1, 3.6], "bonds_at_the_saddle": "C–H 1.70 Å", "log10_prefactor": 13.5}], "CH3*": [{"step": "CH3* → CH2* + H*", "rev-vdW-DF2": [0.57, 1.35, -0.9, 1.4, 3.0], "r²SCAN+rVV10": [0.5, 1.33, -0.6, 1.6, 3.2], "optB88-vdW": [0.6, 1.42, -1.6, 0.8, 2.5], "RPBE": [0.72, 1.47, -2.1, 0.4, 2.2], "bonds_at_the_saddle": "C–H 1.92 Å", "log10_prefactor": 13.3}, {"step": "CH3* → CH3(g)", "values": "as above"}]}, "the_precursor_alone": {"about": "One dose and purge of the precursor on the clean face at 400 °C, in rev-vdW-DF2's simulation.", "gases_given_off_less_taken_up_per_nm2": {"H2(g)": 4.8, "Cu(acac)2(g)": -2.5, "CH3CCH(g)": 0.4, "C2H2(g)": 0.36, "CH3CHCHC(CH3)O(g)": 0.34, "C2H4(g)": 0.0052}, "left_on_each_nm2": {"O*": 5.3, "Al*": 3.0, "CHCC*": 2.9, "Al(acac)*": 2.2, "Cu*": 2.0, "CH3CCHCCH2*": 0.37}, "one_of_its_routes": "CuAl2(s) + Cu(acac)2(g) → 2 Al(acac)* + 2 Cu*", "steps": [{"step": "Cu(acac)2(g) → Cu(acac)2*", "values": "as above"}, {"step": "Cu(acac)2* → Cu(acac)* + acac*, with no saddle by assumption", "values": "as above"}, {"step": "Cu(acac)* → Cu* + acac*", "values": "as above"}, {"step": "1/2 CuAl2(s) → 1/2 Cu(s) + Al*", "times": "2", "reaction_energy_eV": {"rev-vdW-DF2": 0.27, "r²SCAN+rVV10": 0.19, "optB88-vdW": 0.28, "RPBE": 0.27}}, {"step": "Al* + acac* → Al(acac)*", "times": "2", "values": "as above"}, {"step": "Cu(s) → Cu*", "reaction_energy_eV": {"rev-vdW-DF2": 0.0, "r²SCAN+rVV10": -0.02, "optB88-vdW": 0.02, "RPBE": -0.13}}]}, "by_thermodynamics": {"about": "Each reactant's most favourable overall reaction by itself or with the film, whatever its rate, among the calculated solids and this network's gases, by rev-vdW-DF2's free energy at 300 °C.", "Cu(acac)2": {"reaction": "17 CuAl2(s) + Cu(acac)2(g) → 4/3 Al2O3(s) + 10/3 Al4C3(s) + 18 CuAl(s) + 7 H2(g)", "electronic energy, and free energy at 200, 300 and 400 °C with each gas at 1 bar, in eV": {"rev-vdW-DF2": [-17.34, -20.57, -20.88, -21.2], "r²SCAN+rVV10": [-19.8, -23.02, -23.34, -23.66], "optB88-vdW": [-19.95, -23.18, -23.49, -23.81], "RPBE": [-11.14, -14.36, -14.67, -14.99]}, "agreement": "The functionals agree on the sign at 300 °C, where they differ by up to 8.82 eV, or 43% of its mean size."}, "Al(CH3)3": {"reaction": "3 CuAl2(s) + Al(CH3)3(g) → Al4C3(s) + 3 CuAl(s) + 9/2 H2(g)", "electronic energy, and free energy at 200, 300 and 400 °C with each gas at 1 bar, in eV": {"rev-vdW-DF2": [-0.13, -2.18, -2.44, -2.7], "r²SCAN+rVV10": [-0.29, -2.34, -2.6, -2.87], "optB88-vdW": [-0.52, -2.57, -2.83, -3.1], "RPBE": [1.31, -0.74, -1.0, -1.27]}, "agreement": "The functionals agree on the sign at 300 °C, where they differ by up to 1.83 eV, or 83% of its mean size."}, "H2": "none"}, "decomposition_in_the_gas": {"method": "Single points in Gaussian bases in our DFT code, on PBE0-D3(BJ) structures, for the single steps that a search with the learned potential OrbMol-v2 found likeliest. Saddles have transition-state theory's rates, and bonds that break without one a ceiling, from rejoining at every collision. The rates are for 10 Pa of the vapour in 100 Pa of N2, and are forward ones alone, so less is lost where the products rejoin. Surfaces, chains and routes of several steps aren't counted, and can be far faster. Against 5 measured rates of silanes' and aluminium alkyls' eliminations at high pressure, the rates were off by a mean factor of 18.1 in ωB97M-V, 19.8 in PBE0-D3(BJ) and 86.0 in r²SCAN-D4. As free-energy barriers, in ωB97M-V, 8 differences between them of over 0.2 eV (0.68 on average) were 29% off, and 100% had the right sign. So ωB97M-V missed our pass mark (tenfold, with differences under 50% off and 85% right in sign). No transition metal's rate was checked, nor the slowing at low pressure. These rates aren't in the simulation.", "Cu(acac)2": {"fastest_at_400_°C": "Cu(acac)2 → Cu(acac) + acac", "log10 of a ceiling on the calculated channels' forward rate per second at 200, 300 and 400 °C": {"ωB97M-V": [-11.2, -6.0, -2.1], "PBE0-D3(BJ)": [-11.6, -6.8, -3.0], "r²SCAN-D4": [-8.2, -4.2, -1.4], "ωB97M(2)": [-9.2, -4.1, -0.4]}}, "Al(CH3)3": {"fastest_at_400_°C": "Al(CH3)3 → Al(CH3)2 + CH3", "log10 of a ceiling on the calculated channels' forward rate per second at 200, 300 and 400 °C": {"ωB97M-V": [-21.6, -14.8, -9.9], "PBE0-D3(BJ)": [-18.9, -12.6, -8.1], "r²SCAN-D4": [-17.6, -11.4, -7.1], "ωB97M(2)": [-21.1, -14.3, -9.6], "CCSD(T)": [-20.3, -13.7, -9.0]}}, "H2": {"fastest_at_400_°C": "H2 → 2 H", "log10 of a ceiling on the calculated channels' forward rate per second at 200, 300 and 400 °C": {"ωB97M-V": [-39.8, -31.6, -25.8], "PBE0-D3(BJ)": [-38.0, -30.1, -24.5], "r²SCAN-D4": [-39.4, -31.3, -25.6], "ωB97M(2)": [-39.8, -31.6, -25.8], "CCSD(T)": [-40.2, -31.9, -26.1]}}}}, "simulated_growth": {"about": "Simulated every 25 °C. Growth is the metal's atoms a nm² in the last cycle, and counts from 0.15. It's unlimited, as in chemical vapour deposition, if it's over 30 or if a dose of the precursor by itself still deposits over a quarter as much after 200 to 1,900 s of it, on the shared steps, which lack any traps or routes that this cycle's add. That deposit may then still be changing, by tenfold or more. What one reactant deposits otherwise is named at about that share, and etching is a net loss of the metal. Such rates assume an endless supply of gas. Self-limited growth needn't be saturated, since the cycle may clear the residues that stop a reactant by itself. A window is where growth is self-limited, the metal's share of the deposit is within 9 at.% of the film's, the precursor doesn't go on depositing with its residues, and no foreign solid is named. One is named only if it's favoured at the end of every dose (in unlimited growth, of the precursor's), among the elements and the incomplete set of compounds, nearly all binary, that were calculated. The face also has to hold over one atom a nm² of each of its foreign elements, even if only in whole ligands, so a solid may be favoured within a window too. Of several, the one that gains most for each of its atoms is named, though another may be more stable. Where the cycles swing, and no solid passes that test in all of them, one that passes it in over half of them is named. Wherever growth passed those tests as self-limited, up to five cycles were also run with the precursor's dose 100 times as long, and likewise with that of any co-reactant with Al or Zn. The precursor's part of a deposit is its metal, and that co-reactant's is all the rest. Unless that part was then under 4.5 atoms a nm², or under 7.5 times the usual growth, whole runs followed with the dose 10 and 100 times as long, and one that swings gives its mean. A rise from one length to the next is steep if each usual dose's length adds over 0.15 atoms a nm², and over a quarter of the usual growth. Growth doesn't count as self-limited where that part passes 45 atoms a nm² (80 for the precursor on a metal, with a co-reactant of Si or B, or with one of Al or Zn where the precursor alone deposits under 0.15) with or after a steep rise, even if it then levels off. Where the hundredfold dose gave under 45, but over 13.5 and over 22.5 times the usual growth, a dose 1,000 times as long was run too, which counts only if its own rise is steep. All those runs start from the clean face, which a longer dose can poison sooner, so a rise can be missed. The amounts are given up to 400 °C, and not for the further runs. All four functionals put every checked deposition from a halide, a carbonyl or RuO4 too far uphill, by about half of its enthalpy's mean size, so a lack of growth, or etching, may be false even where they agree.", "doubt": "Any metal from the precursor by itself grows at this compound face's rates, though it would soon cover the face, so such growth may be false. As the precursor lands, a ligand already lets go of much of its hold on the metal, so its binding includes that, and its first barriers aren't those of the whole molecule. Whether a search finds such a form is partly chance, and can make similar precursors' binding differ by over 2 eV. The precursor's carbon has no sink in the model's main runs, so any that stays shuts the face, and limits the growth by assumption. A lack of deposition by the precursor alone, or a window's upper end, is therefore no sign that it's stable. In the other limit, if its carbon can also become graphite with no barrier, which may be too easy, the precursor alone still stops up to 650 °C in rev-vdW-DF2. Other residues, or fragments that don't reach bare C, can still shut the face, so that is no sign of stability either. At 200 °C in r²SCAN+rVV10, where no growth is given, Cu starts to deposit within 200 more cycles, though perhaps not as the pure film. A functional was run so long at one temperature at most, so growth may start late at others too. At 225 to 275 °C in r²SCAN+rVV10; 325 °C in optB88-vdW; 300 to 375 °C in RPBE the cycles don't settle, but swing, and their mean is given. Such swings need the model's uniform layer, and may not be real. Near or below the simulated amounts of Cu* and O*, DFT's layers rebuild the face or react, so their saturation is unsure, and a real face may go on reacting.", "rev-vdW-DF2": {"outcomes": {"50 to 100 °C": "no growth of CuAl2, with solid Al2O3 favoured", "125 to 275 °C": "no growth of CuAl2, with solid C favoured", "300 °C": "self-limited growth, off the film's composition, with solid C favoured", "325 °C": "self-limited growth, off the film's composition, with solid Al2O3 favoured", "350 °C": "no growth of CuAl2, with solid Al2O3 favoured", "375 to 450 °C": "growth, off the film's composition, with solid Al2O3 favoured; the deposit rises steeply with a longer dose of Al(CH3)3, to several layers", "475 to 525 °C": "the cycles deposit an excess of the co-reactant's metal, off the film's composition, with solid Al2O3 favoured", "550 °C": "the cycles deposit an excess of the co-reactant's metal, off the film's composition, with solid Al2O3 favoured; the co-reactant by itself, from the clean face, goes on depositing its own metal", "575 to 600 °C": "the cycles deposit an excess of the co-reactant's metal, off the film's composition, with solid Al2O3 favoured; a dose converts or removes nearly all of the main solid within reach, so the amounts may depend on that assumed depth; the co-reactant by itself, from the clean face, goes on depositing its own metal", "625 to 650 °C": "the cycles deposit an excess of the co-reactant's metal, off the film's composition; a dose converts or removes nearly all of the main solid within reach, so the amounts may depend on that assumed depth; the co-reactant by itself, from the clean face, goes on depositing its own metal"}, "°C": [100, 150, 200, 250, 300, 350, 400], "Cu in a cycle": [0, 0, 0.01, 0.042, 0.29, 0.014, 0.18], "Al in a cycle": [-0.0088, -0.04, 0, 0.019, 0.13, 0.34, 3.5], "Cu from the precursor alone, with no sink for its carbon": [0, 0, 0, 0, 0, 0, 0], "Cu from the precursor alone, if its residues can form solids, and its carbon graphite, with no barrier": [0, 0, 0, 0, 0.0072, 0.017, 0], "atoms a nm² in a cycle with longer doses of Al(CH3)3": {"325 °C": {"times as long": [1, 10, 100], "Cu": [0.54, 0.086, 0.21], "Al": [0.22, 0.91, 9.7]}, "375 °C, where a longer dose's amounts are still changing": {"times as long": [1, 10, 100], "Cu": [0.17, 0.41, 0.91], "Al": [1.1, 12, 120]}, "400 °C, where a longer dose's amounts are still changing": {"times as long": [1, 10, 100], "Cu": [0.18, 0.87, 1.2], "Al": [3.5, 36, 360]}}, "still_changing_in_the_last_cycle": "50 to 75, 200 and 325 to 375 °C", "where_the_film_loses_almost_only_Al,_which_can't_last": "125 to 150 °C", "earlier_cycles_that_did_grow_where_the_last_doesn't,_if_ten_or_more": {"200 °C": 10, "225 °C": 11, "350 °C": 43}, "where_the_layer_swings_from_cycle_to_cycle_so_that_the_last_ones'_mean_is_given": "450 °C", "C left in broken ligands by its first dose": [11, 11, 11, 11, 11, 11, 10], "at_275_°C_where_the_cycles_give_no_growth": {"left_on_each_nm2": {"O*": 7.0, "Cu*": 6.3, "CH3CCHCCH2*": 1.7, "Al*": 0.051}, "most_limiting_step": "CH3* → CH3(g), in the dose and purge of Al(CH3)3. Its barrier on the bare face is 2.19 eV. Made ten times faster both ways, it raises the growth a few cycles later from 0.14 to 0.47, the most of 13 tried that pile up no residue. Over the last 20 of 200 more cycles the mean growth is 0.47 with that haste, and 0.13 without."}}, "r²SCAN+rVV10": {"outcomes": {"50 to 125 °C": "no growth of CuAl2, with solid Al2O3 favoured", "150 °C": "no growth of CuAl2, with solid Al2O3 favoured; the co-reactant by itself, from the clean face, goes on depositing its own metal", "175 to 200 °C": "no growth of CuAl2, with solid C favoured; the co-reactant by itself, from the clean face, goes on depositing its own metal", "225 to 275 °C": "growth, off the film's composition, with solid C favoured; the co-reactant by itself, from the clean face, goes on depositing its own metal", "300 °C": "growth, off the film's composition, with solid Al2O3 favoured; the co-reactant by itself, from the clean face, goes on depositing its own metal", "325 °C": "growth, with solid Al2O3 favoured; the co-reactant by itself, from the clean face, goes on depositing its own metal", "350 °C": "growth, off the film's composition, with solid Al2O3 favoured; the co-reactant by itself, from the clean face, goes on depositing its own metal", "375 to 450 °C": "the cycles deposit an excess of the co-reactant's metal, with solid Al2O3 favoured; the co-reactant by itself, from the clean face, goes on depositing its own metal", "475 to 650 °C": "the cycles deposit an excess of the co-reactant's metal, off the film's composition, with solid Al2O3 favoured; the co-reactant by itself, from the clean face, goes on depositing its own metal"}, "°C": [100, 150, 200, 250, 300, 350, 400], "Cu in a cycle": [0, 0, 0.013, 0.4, 1.2, 0.33, 0.1], "Al in a cycle": [0, -0.014, 0, -0.15, 1.3, 8.5, 69], "Cu from the precursor alone, with no sink for its carbon": [0, 0, 0, 0, 0, 0, 0], "Cu from the precursor alone, if its residues can form solids, and its carbon graphite, with no barrier": [0, 0, 0, 0, 0, 0.0082, 0], "atoms from Al(CH3)3 alone, in one dose after a long exposure of the clean face": [0, 0.35, 7.8, 95, 680, 3700, 15000], "still_changing_in_the_last_cycle": "200, 350 to 475 and 525 °C", "where_the_film_loses_almost_only_Al,_which_can't_last": "125 °C", "where_the_layer_swings_from_cycle_to_cycle_so_that_the_last_ones'_mean_is_given": "225 to 275 °C", "C left in broken ligands by its first dose": [10, 10, 11, 11, 11, 11, 11], "at_200_°C_where_the_cycles_give_no_growth": {"left_on_each_nm2": {"O*": 4.6, "Al*": 2.8, "CH3CCHCCH2*": 2.3, "Cu*": 1.7}, "Cu in a cycle, as the mean of the last 20 of 200 more": 0.21, "most_limiting_step": "None was confirmed. Making Cu(acac)2* → Cu(acac)* + acac* ten times faster both ways raises the growth a few cycles later from 0.029 to 0.21, the most of 15 tried that pile up no residue, but that gain fades. Over the last 20 of 200 more cycles the mean growth is 0.22 with that haste, and 0.21 without. No other step was followed so long."}}, "optB88-vdW": {"outcomes": {"50 to 100 °C": "no growth of CuAl2, with solid Al2O3 favoured", "125 to 275 °C": "no growth of CuAl2, with solid C favoured", "300 °C": "self-limited growth, off the film's composition, with solid C favoured", "325 °C": "self-limited growth, off the film's composition, with solid Al2O3 favoured", "350 °C": "growth, off the film's composition, with solid Al2O3 favoured; the deposit rises steeply with a longer dose of Al(CH3)3, to several layers", "375 °C": "growth, with solid Al2O3 favoured; the deposit rises steeply with a longer dose of Al(CH3)3, to several layers", "400 to 450 °C": "growth, off the film's composition, with solid Al2O3 favoured; the deposit rises steeply with a longer dose of Al(CH3)3, to several layers", "475 to 550 °C": "the cycles deposit an excess of the co-reactant's metal, off the film's composition, with solid Al2O3 favoured", "575 to 600 °C": "the cycles deposit an excess of the co-reactant's metal, off the film's composition, with solid Al2O3 favoured; a dose converts or removes nearly all of the main solid within reach, so the amounts may depend on that assumed depth", "625 °C": "the cycles deposit an excess of the co-reactant's metal, off the film's composition; a dose converts or removes nearly all of the main solid within reach, so the amounts may depend on that assumed depth", "650 °C": "self-limited growth, off the film's composition, with solid Al2O3 favoured; a dose converts or removes nearly all of the main solid within reach, so the amounts may depend on that assumed depth"}, "°C": [100, 150, 200, 250, 300, 350, 400], "Cu in a cycle": [0, 0, 0.029, 0.045, 0.29, 0.51, 0.8], "Al in a cycle": [0, 0, 0, 0.02, 0.13, 0.53, 2.6], "Cu from the precursor alone, with no sink for its carbon": [0, 0, 0, 0, 0, 0, 0], "Cu from the precursor alone, if its residues can form solids, and its carbon graphite, with no barrier": [0, 0, 0, 0, 0.0073, 0.016, 0], "atoms a nm² in a cycle with longer doses of Al(CH3)3": {"325 °C, where a longer dose's amounts are still changing": {"times as long": [1, 10, 100], "Cu": [0.48, 0.23, 0.34], "Al": [0.23, 0.73, 7.2]}, "350 °C, where a longer dose's amounts are still changing": {"times as long": [1, 10, 100, 1000], "Cu": [0.51, 0.3, 0.76, 1.1], "Al": [0.53, 2.5, 27, 270]}, "375 °C, where a longer dose's amounts are still changing": {"times as long": [1, 10, 100], "Cu": [0.68, 0.36, 0.75], "Al": [1.0, 9.0, 91]}, "400 °C, where a longer dose's amounts are still changing": {"times as long": [1, 10, 100], "Cu": [0.8, 0.49, 0.94], "Al": [2.6, 28, 280]}}, "still_changing_in_the_last_cycle": "200, 300, 350 to 400 and 500 °C", "earlier_cycles_that_did_grow_where_the_last_doesn't,_if_ten_or_more": {"200 °C": 10, "225 °C": 15, "250 °C": 14}, "where_the_layer_swings_from_cycle_to_cycle_so_that_the_last_ones'_mean_is_given": "325 °C", "C left in broken ligands by its first dose": [11, 11, 11, 11, 11, 11, 8.5], "at_275_°C_where_the_cycles_give_no_growth": {"left_on_each_nm2": {"O*": 7.3, "Cu*": 6.4, "CH3CCHCCH2*": 1.7}, "most_limiting_step": "CH3* → CH3(g), in the dose and purge of Al(CH3)3. Its barrier on the bare face is 2.18 eV. Made ten times faster both ways, it raises the growth a few cycles later from 0.12 to 0.43, the most of 15 tried that pile up no residue. Over the last 20 of 200 more cycles the mean growth is 0.41 with that haste, and 0.12 without."}}, "RPBE": {"outcomes": {"50 to 250 °C": "no growth of CuAl2, with solid C favoured", "275 °C": "self-limited growth, off the film's composition, with solid C favoured", "300 to 325 °C": "growth, off the film's composition, with solid C favoured; the co-reactant by itself, from the clean face, goes on depositing its own metal", "350 °C": "growth, with solid C favoured; the co-reactant by itself, from the clean face, goes on depositing its own metal", "375 °C": "growth, off the film's composition, with solid Al2O3 favoured; the co-reactant by itself, from the clean face, goes on depositing its own metal", "400 to 450 °C": "the cycles deposit an excess of the co-reactant's metal, with solid Al2O3 favoured; the co-reactant by itself, from the clean face, goes on depositing its own metal", "475 °C": "growth, off the film's composition, with solid Al2O3 favoured; the co-reactant by itself, from the clean face, goes on depositing its own metal", "500 to 600 °C": "the cycles deposit an excess of the co-reactant's metal, off the film's composition, with solid Al2O3 favoured; the co-reactant by itself, from the clean face, goes on depositing its own metal", "625 to 650 °C": "the cycles deposit an excess of the co-reactant's metal, off the film's composition, with solid Al2O3 favoured; a dose converts or removes nearly all of the main solid within reach, so the amounts may depend on that assumed depth; the co-reactant by itself, from the clean face, goes on depositing its own metal"}, "°C": [100, 150, 200, 250, 300, 350, 400], "Cu in a cycle": [0, 0, 0, 0.022, 0.39, 0.59, 0.062], "Al in a cycle": [0, 0, 0, 0, 0.11, 1.0, 26], "Cu from the precursor alone, with no sink for its carbon": [0, 0, 0, 0, 0, 0.011, 0.011], "Cu from the precursor alone, if its residues can form solids, and its carbon graphite, with no barrier": [0, 0, 0, 0, 0, 0.016, 0.013], "atoms from Al(CH3)3 alone, in one dose after a long exposure of the clean face": [0, 0, 0, 0, 0.29, 3.4, 25], "atoms a nm² in a cycle with longer doses of Al(CH3)3": {"275 °C": {"times as long": [1, 10, 100], "Cu": [0.23, 1.2, 0.23], "Al": [0.13, 1.0, 6.2]}}, "still_changing_in_the_last_cycle": "75, 250 to 275 and 400 °C", "earlier_cycles_that_did_grow_where_the_last_doesn't,_if_ten_or_more": {"50 °C": 58, "75 °C": 82, "100 °C": 10}, "where_the_layer_swings_from_cycle_to_cycle_so_that_the_last_ones'_mean_is_given": "300 to 375 °C", "C left in broken ligands by its first dose": [3.1, 11, 11, 11, 11, 11, 11], "at_250_°C_where_the_cycles_give_no_growth": {"left_on_each_nm2": {"O*": 4.4, "Cu*": 3.2, "CH3CCHCCH2*": 2.2, "Al*": 1.2}, "most_limiting_step": "None was confirmed. Making Cu(acac)2* → Cu(acac)* + acac* ten times faster both ways raises the growth a few cycles later from 0.029 to 0.25, the most of 14 tried that pile up no residue, but that gain fades. Over the last 20 of 200 more cycles the mean growth is 0.12 with that haste, and 0.11 without. No other step was followed so long."}}, "rev-vdW-DF2, if every adsorbate crowds every other": {"50 to 200 °C": "no growth of CuAl2, with solid Al2O3 favoured", "225 to 425 °C": "no growth of CuAl2, with solid C favoured", "450 to 600 °C": "no growth of CuAl2, with solid Al2O3 favoured", "625 to 650 °C": "no growth of CuAl2, with solid Al2O3 favoured; the co-reactant by itself, from the clean face, goes on depositing its own metal"}}, "one_simulated_cycle": {"about": "Cycle 100 of rev-vdW-DF2's simulation at 375 °C, on each nm². Only the largest amounts are given.", "doses": [{"dose": "Cu(acac)2", "gases_given_off_less_taken_up": {"Cu(acac)2(g)": -0.17}, "left_after_its_purge": {"O*": 15, "Al*": 13, "Al(acac)*": 0.31}, "change_in_solids": {"Al(s)": -0.64, "CuAl2(s)": 0.15}}, {"dose": "Al(CH3)3", "gases_given_off_less_taken_up": {"CH3(g)": 3.6, "Al(CH3)3(g)": -1.5, "Al(acac)(CH3)2(g)": 0.34}, "left_after_its_purge": {"O*": 15, "Al*": 13, "Al(CH3)*": 0.13}, "change_in_solids": {"Al(s)": 1.3}}, {"dose": "H2", "gases_given_off_less_taken_up": {"AlH(CH3)2(g)": 0.029, "H2(g)": -0.016, "CH3(g)": 0.016, "Al(CH3)3(g)": 0.0082}, "left_after_its_purge": {"O*": 15, "Al*": 13}, "change_in_solids": {"Al(s)": 0.063}}]}, "simulated_window_up_to_400_°C": {"rev-vdW-DF2": "none", "r²SCAN+rVV10": "none", "optB88-vdW": "none", "RPBE": "none", "agreement": "No functional has one.", "rev-vdW-DF2, if every adsorbate crowds every other": "none", "self-limited growth, without the window's other conditions": {"rev-vdW-DF2": "300 to 325 °C", "r²SCAN+rVV10": "none", "optB88-vdW": "300 to 325 °C", "RPBE": "275 °C"}}}